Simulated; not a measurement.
{"formula": "C13H18N2O4", "space_group": "P-1", "property": "relaxed structure and formation energy", "method": {"name": "r²SCAN+rVV10", "program": "dft", "known_error": "On molecular and organic crystals with hydrogen in our tests, none with a Hubbard U, it put 14 formation energies 0.1 eV per atom below their measured enthalpies, and made volumes 5% too small, on average. Its competing phases and elements may have used any of our builds. Put on one zero, their energies agreed within 0.13 meV per atom in nine of ten, but about one magnetic run in fifty ended in another state."}, "notes": ["The hull is built from a list of measured and predicted phases of these elements, in the same method. Most of those were relaxed by a learned potential and then loosely by DFT, which in a few left the potential's cell as it was.", "The formation energy leaves out zero-point energy, which matters with so much hydrogen, and in our tests those of compounds rich in N–H bonds lay 0.06 to 0.19 eV per atom below their measured enthalpies.", "The cohesive energy is relative to free atoms, and not to free molecules.", "An organic compound can lie far above the hull and still keep, since its bonds change only over high barriers.", "The groups are judged by their atoms' distances, and leave out bonds to metals.", "A label such as C1 counts that element's sites, in the structure's order.", "The formation energy is relative to graphite, H₂ molecules, O₂ molecules and N₂ molecules.", "Our list of phases has no other structure of this formula, so none was compared.", "In a crystal of molecules, the gap in r²SCAN+rVV10 was typically 35 to 45% narrower than by G₀W₀ in our tests."], "values": {"formation_energy_eV_per_atom": -0.347, "energy_above_hull_meV_per_atom": 116, "cohesive_energy_eV_per_atom": 4.76, "band_gap_eV": 3.56, "gap_is_direct": true, "least_direct_gap_eV": 3.56, "density_g_per_cm3": 1.33, "volume_Å3_per_atom": 8.98, "magnetic_order": "none", "covalent_groups_of_non_metals_per_formula_unit": {"C5H7N2": 1, "C8H7O2": 1, "H2O": 2}, "dimensions_of_bonding": 0, "is_polar": false, "nearest_neighbours_Å": {"H–O": 0.97, "H–N": 1.02, "C–H": 1.08, "C–O": 1.26, "C–N": 1.33, "C–C": 1.36}, "neighbours": {"C1, C4, C6, C7, C11 and C12": "1 H at 1.08 to 1.09 Å and 2 C at 1.36 to 1.42 Å (C–C–C 120 to 121°)", "C2 and C9": "1 H at 1.08 Å, 1 N at 1.35 Å and 1 C at 1.36 Å (N–C–C 121°)", "C3": "1 N at 1.33 Å and 2 C at 1.42 Å", "C5": "3 H (2 at 1.09 and 1 at 1.10 Å) and 1 C at 1.50 Å", "C8 and C10": "3 C at 1.40 to 1.50 Å", "C13": "2 O at 1.26 and 1.27 Å (123° apart) and 1 C at 1.49 Å", "H1, H4, H5, H6, H7, H8, H9, H13, H14, H17 and H18": "1 C at 1.08 to 1.10 Å", "H2 and H3": "1 N at 1.02 Å, facing 1 O at 1.82 to 1.84 Å (N–H···O 163 to 166°)", "H10": "1 N at 1.05 Å, facing 1 O at 1.65 Å (N–H···O 175°)", "H11": "1 O at 0.98 Å, facing 1 O at 1.75 Å (O–H···O 174°)", "H12, H15 and H16": "1 O at 0.97 to 0.98 Å, facing 1 O at 1.79 to 1.83 Å (O–H···O 171 to 177°)", "O1 and O2": "2 H at 0.97 to 0.98 Å (105 to 106° apart)", "O3 and O4": "1 C at 1.26 to 1.27 Å", "N1": "2 H at 1.02 Å (122° apart) and 1 C at 1.33 Å", "N2": "1 H at 1.05 Å and 2 C at 1.35 Å (C–N–C 121°)"}, "lowest_mixture_of_other_formulas": [{"formula": "NH3·H2O", "space_group": "Pbca", "share_of_atoms": 0.378, "formation_energy_eV_per_atom": -0.675}, {"formula": "C", "share_of_atoms": 0.324}, {"formula": "H2O", "space_group": "R-3", "share_of_atoms": 0.162, "formation_energy_eV_per_atom": -1.067, "structure_is_from": "the Materials Project"}, {"formula": "CH4", "space_group": "I-43m", "share_of_atoms": 0.135, "formation_energy_eV_per_atom": -0.258, "structure_is_from": "the Materials Project"}], "energy_above_that_mixture_meV_per_atom": 116}, "structure": {"cell": {"a": 8.824, "b": 9.29, "c": 9.386, "alpha": 108.34, "beta": 104.69, "gamma": 103.35}, "sites": [["C", "2i", 0.0138, 0.4909, 0.1809], ["C", "2i", 0.0566, 0.6726, 0.8941], ["C", "2i", 0.0865, 0.4114, 0.8343], ["C", "2i", 0.2014, 0.4561, 0.5312], ["C", "2i", 0.2087, 0.1752, 0.4762], ["C", "2i", 0.2578, 0.4913, 0.9285], ["C", "2i", 0.2781, 0.6219, 0.5975], ["C", "2i", 0.2905, 0.3547, 0.5564], ["C", "2i", 0.3194, 0.6553, 1.0007], ["C", "2i", 0.4459, 0.6913, 0.6952], ["C", "2i", 0.4654, 0.4093, 0.2757], ["C", "2i", 0.4585, 0.4248, 0.6544], ["C", "2i", 0.4704, 0.131, 0.2363], ["H", "2i", 0.0137, 0.2469, 0.1132], ["H", "2i", 0.1043, 0.8012, 0.2945], ["H", "2i", 0.097, 0.1844, 0.7768], ["H", "2i", 0.0704, 0.4037, 0.4572], ["H", "2i", 0.0763, 0.1395, 0.4588], ["H", "2i", 0.1454, 0.5468, 0.2511], ["H", "2i", 0.2086, 0.6996, 0.5749], ["H", "2i", 0.219, 0.1295, 0.3575], ["H", "2i", 0.2673, 0.1153, 0.5453], ["H", "2i", 0.2691, 0.8702, 0.0422], ["H", "2i", 0.2913, 0.1017, 0.9434], ["H", "2i", 0.3245, 0.0451, 0.7835], ["H", "2i", 0.3387, 0.4213, 0.9427], ["H", "2i", 0.3351, 0.3555, 0.1997], ["H", "2i", 0.372, 0.8721, 0.4867], ["H", "2i", 0.3987, 0.9076, 0.3408], ["H", "2i", 0.4492, 0.7225, 0.0739], ["H", "2i", 0.4697, 0.6522, 0.3265], ["O", "2i", 0.2681, 0.1095, 0.8388], ["O", "2i", 0.3258, 0.834, 0.3697], ["O", "2i", 0.3332, 0.0687, 0.1204], ["O", "2i", 0.461, 0.9517, 0.701], ["N", "2i", 0.0217, 0.2513, 0.7639], ["N", "2i", 0.2201, 0.7442, 0.9835]], "relaxed_in": "r²SCAN+rVV10", "before_relaxation": {"source": "a measured one from the Crystallography Open Database", "space_group": "P-1", "cell": {"a": 8.968, "b": 9.451, "c": 9.637, "alpha": 108.53, "beta": 105.05, "gamma": 103.4}, "sites": [["C", "2i", 0.0084, 0.4909, 0.1788], ["C", "2i", 0.0618, 0.6694, 0.8936], ["C", "2i", 0.0888, 0.4124, 0.8373], ["C", "2i", 0.208, 0.4625, 0.5358], ["C", "2i", 0.2201, 0.1875, 0.4833], ["C", "2i", 0.2582, 0.4921, 0.9302], ["C", "2i", 0.2808, 0.6263, 0.6015], ["C", "2i", 0.2988, 0.3655, 0.5609], ["C", "2i", 0.3192, 0.6527, 0.9999], ["C", "2i", 0.4457, 0.6985, 0.6977], ["C", "2i", 0.4642, 0.3981, 0.2742], ["C", "2i", 0.4639, 0.4385, 0.6571], ["C", "2i", 0.4741, 0.1244, 0.234], ["H", "2i", 0.0031, 0.2683, 0.1182], ["H", "2i", 0.0916, 0.788, 0.2841], ["H", "2i", 0.0925, 0.1948, 0.7817], ["H", "2i", 0.0967, 0.4163, 0.4739], ["H", "2i", 0.1039, 0.1588, 0.4613], ["H", "2i", 0.1201, 0.5374, 0.2388], ["H", "2i", 0.2186, 0.6886, 0.5811], ["H", "2i", 0.2393, 0.1483, 0.3871], ["H", "2i", 0.2668, 0.1419, 0.552], ["H", "2i", 0.268, 0.857, 0.033], ["H", "2i", 0.2927, 0.0895, 0.9261], ["H", "2i", 0.3145, 0.0495, 0.7846], ["H", "2i", 0.3274, 0.4339, 0.9433], ["H", "2i", 0.3542, 0.3519, 0.2085], ["H", "2i", 0.363, 0.8602, 0.4694], ["H", "2i", 0.3917, 0.8949, 0.3375], ["H", "2i", 0.4303, 0.7034, 0.0616], ["H", "2i", 0.4732, 0.6238, 0.3245], ["O", "2i", 0.2598, 0.1017, 0.8382], ["O", "2i", 0.324, 0.8337, 0.3706], ["O", "2i", 0.3427, 0.0615, 0.1165], ["O", "2i", 0.459, 0.9537, 0.701], ["N", "2i", 0.0238, 0.2546, 0.7697], ["N", "2i", 0.2235, 0.741, 0.9822]]}}, "measured": ["Measured at 150 K: a = 8.968 Å, b = 9.451 Å, c = 9.637 Å, α = 108.53°, β = 105.05° and γ = 103.40° (Mukherjee and Desiraju, Crystal Growth & Design, 2014; COD 4510106). The relaxed volume is 5.4% smaller. In the measured cell, the relaxed fractional coordinates put every atom but H within 0.13 Å of its measured place, and every H within 0.28 Å. A measured place of H is often rough, above all where it was found with X-rays, which hardly see H and put it too near the atom that it is bonded to."], "notes_on_the_results": {"notes": ["DFT reaches this structure both by itself and after a learned potential has taken the relaxation's first steps. No distortion of lower symmetry was looked for, except any that an order of spins or orbitals brings, so the crystal may be unstable against one.", "Its volume ends 5% smaller than in the measured structure from which it began. The calculation leaves out thermal and zero-point expansion.", "The strongest bonds, judged by their lengths, form separate C₈H₇O₂, C₅H₇N₂ and H₂O groups, and the shortest contact between those is H–O at 1.65 Å. Between atoms other than H it is O–N at 2.69 Å.", "No moments survive from a start with parallel spins.", "The band gap is direct, at the zone-boundary point k = (0.5, −0.5, 0). Here k is in the reciprocal axes of the conventional cell."]}, "run_times": {"relaxation_and_ground_state": ["The learned potential PET-MAD, first guess at the structure, which DFT may not use (74 atoms): 54 s on 4 vCPUs (AMD EPYC).", "r²SCAN+rVV10 single point, 2 runs (74 atoms, 18 k-points, spin-polarised): 33 to 38 s each on 16 vCPUs (Intel Xeon).", "r²SCAN+rVV10 relaxation, 5 runs (74 atoms): from 22 s (18 k-points, 7 steps) to 94 s (18 k-points, 14 steps) on 16 vCPUs (Intel Xeon), summing to 3.8 min.", "r²SCAN+rVV10 single point with band energies, 3 runs (74 atoms, 18 k-points): from 24 s (bands at 15 k-points) to 55 s (bands at 77 k-points) on 16 vCPUs (Intel Xeon), summing to 1.8 min.", "Together these used 1.8 vCPU-hours."]}}